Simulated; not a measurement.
{"formula": "Nb2RhTe6", "space_group": "C2/m", "property": "electric field gradients and quadrupole couplings", "method": {"name": "r²SCAN+rVV10", "program": "dft", "known_error": "In our tests on 74 crystals, 83 quadrupole couplings of various elements lay typically 10% from the measured ones, and within 25% four times in five, though small ones can be far off."}, "notes": ["The gradients are for atoms at rest. Vzz is the tensor's principal value of largest size. A coupling is the size of eQVzz/h, for the isotope's tabulated quadrupole moment Q (Stone, IAEA, INDC(NDS)-0833, 2021). A site's number counts its element's sites in the structure's order.", "Spin–orbit coupling is left out, which can move the gradients at and beside Te. In our tests it moved some heavy elements' by next to nothing, and Bi's in Bi₂Se₃ by over half."], "caution": "Some of these results are doubtful; see the notes after them.", "values": {"sites": {"Rh": {"Vzz_1e21_V_per_m2": -3.96, "asymmetry": 0.22}, "Nb": {"Vzz_1e21_V_per_m2": 5.93, "asymmetry": 0.54, "Vzz_axis": "along b", "isotope": "93Nb", "quadrupole_coupling_size_MHz": 45.9, "highest_NQR_line_MHz": 7.46}, "Te1": {"Vzz_1e21_V_per_m2": 9.84, "asymmetry": 0.97}, "Te2": {"Vzz_1e21_V_per_m2": -20.0, "asymmetry": 0.47}, "Te3": {"Vzz_1e21_V_per_m2": -26.3, "asymmetry": 0.32}}}, "structure": {"cell": {"a": 14.961, "b": 3.611, "c": 9.092, "beta": 104.17}, "sites": [["Rh", "2a", 0, 0, 0], ["Nb", "4i", 0.3166, 0, 0.6226], ["Te", "4i", 0.1275, 0, 0.5701], ["Te", "4i", 0.1798, 0, 0.1311], ["Te", "4i", 0.4943, 0, 0.2079]], "relaxed_in": "r²SCAN+rVV10", "starting_structure": "a calculated one from the Alexandria database"}, "ground_state": {"method": "r²SCAN+rVV10", "program": "dft", "energy_above_hull_meV_per_atom": 66, "magnetic_order": "none"}, "notes_on_the_results": {"notes": ["By Löwdin's projections, Nb's d orbitals hold 4.35 electrons, and dxy + dx²−y² − (dxz + dyz)/2 − dz² is +0.17, with z along the axis of Vzz. These counts move charge from anions to cations, so they compare only between sites with like neighbours, and to about 0.03 electron. A positive imbalance makes Vzz more positive, but uneven p orbitals, which aren't counted, often outweigh it.", "At Rh, Te1, Te2 and Te3, a coarser mesh of k-points may change the gradient by up to a quarter, or by 0.04 × 10²¹ V/m² where it is small.", "Where the asymmetry is near 1, Vzz's sign and axis say little."]}, "run_times": {"this_property": ["r²SCAN+rVV10 single point with electric field gradients, 2 runs (9 atoms): 28 s (960 k-points) and 37 s (1,920 k-points) on 16 vCPUs (AMD EPYC).", "r²SCAN+rVV10 single point (9 atoms, 432 k-points): 21 s on 16 vCPUs (AMD EPYC).", "Together these used 23 vCPU-minutes."]}}